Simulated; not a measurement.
{"material": "amorphous SiO₂/largely crystalline HfO₂ with an oxide layer of 50% Ga and 50% Yb", "family": "dipole layers between amorphous silica and largely crystalline hafnia", "design": {"dopant": "Ga", "codopant": "Yb", "share": 50}, "added_cations_1e14_per_cm2": {"Ga": 3.63, "Yb": 3.63}, "method": "Learned potentials made this structure. NEP89 quenched the two films, and PET-MAD relaxed them, and then, with every mass set to 25 u, melted the middle of the stack at 5000 K, held it at 3200 K for 4.5 ps, cooled it to 1400 K in 9 ps and then to 100 K, and relaxed it. r²SCAN in VASP at 420 eV (PAW, Γ point, dipole correction) then relaxed it for up to 12 steps, towards 0.12 eV/Å. Atoms tagged 0 stayed where the potentials put them, and those tagged 2 moved as one body. A threshold shift is the vacuum step of a blank, which is the same stack with a layer of HfO₂, less this stack's. The learned potential is poor for open 4f shells, so it melted Lu in place of Yb, and only the DFT relaxation tells the two apart. There Yb is trivalent, with its 4f electrons held in the core, so their levels are left out of the gap. Our DFT code has no PAW file of Eu, Gd or Yb with 4f in the core, so VASP calculated these cells. The undoped ones are our DFT code's.", "check_against_measurements": "This method missed its check: for six elements, differences between mean shifts were 0.32 V off, where 0.25 was allowed and predicting no change gives 0.44. That supports a large change's direction, and not its size. The other quantities are unchecked. No measured shift was compared for Ga. No measured shift was compared for Yb.", "limits": "There is no silicon channel, gate metal or fixed charge, and the layer was put at the interface by hand. The potentials have no explicit long-range electrostatics. PET-MAD's energies favour large dipoles more than r²SCAN's do, so it probably exaggerates differences between layers. The slab's free faces can set its gap. The melt's height is fixed by an assumed volume for each oxide, which the added thickness mostly repeats.", "note": "This is one small glass. Its step scatters from glass to glass by 0.6 to 1.2 V, depending on the layer, so only the mean of many is a prediction. A state's shares are of its weight inside VASP's PAW spheres, and another division would give other shares.", "zero_of_the_shifts": "The blank only adds HfO₂ to HfO₂, which should shift nothing, yet its vacuum step lies 0.26 ± 0.05 V from that of the stack with no layer, for an unknown cause. So the zero of these shifts is unsure by about that much, and those from the blank were mostly more negative than the measured ones.", "threshold_shift_of_all_cells_V": {"mean": 0.029, "standard_error": 0.077, "cells": 128, "mean_from_the_stack_with_no_layer": 0.294}, "r2SCAN": {"vacuum_step_hafnia_less_silica_eV": -2.436, "slab_gap_eV": 3.337, "highest_filled_state_shares": {"Si": 0.01, "O": 0.96, "Hf": 0.01, "Ga": 0.0, "Yb": 0.03}, "lowest_empty_state_shares": {"Si": 0.01, "O": 0.34, "Hf": 0.34, "Ga": 0.28, "Yb": 0.03}, "threshold_shift_V": 0.81, "largest_force_left_eV_per_angstrom": 0.205, "dopants": {"Ga": {"effective_coordination_number": 4.13, "oxygen_bond_angstrom": 1.9, "share_of_its_oxygens_on_Si": 0.46, "share_of_its_oxygens_on_Hf": 0.54}, "Yb": {"effective_coordination_number": 4.8, "oxygen_bond_angstrom": 2.186, "share_of_its_oxygens_on_Si": 0.39, "share_of_its_oxygens_on_Hf": 0.72}}, "Si_O_Si_bridges": 40, "oxygens_on_one_Si": 16, "O_O_bonds": 0}, "structure_from_the_learned_potentials": {"cell_angstrom": [10.5, 10.5, 29.0], "elements": "Si Si O O Si O O Si O Si Si Si O O O O Si Si O O O O Si O O O O O Si O Si O O O O O Si O Si O Si O O O O O O O O O Si O Si Si Si Si O Si O O O O O Si Si O O O O O O Si O O O O O O Hf O O O O O Hf O O Hf O Hf O O Hf O O O Hf Hf O Hf Hf O O Hf O O O O Hf Hf O Hf Hf Hf O O O O Hf O O O O O O O Hf O Hf Hf O O Hf O O O O Hf Hf Hf O Hf O O O Ga Yb O Ga O Yb Ga Yb O O Ga O O O O O Yb O O", "tags": "10011110111001011101001010100101101010011100011111101000111000010011101011221221211222222111112112122221121222212121111222111111212221212121112211111111111111111111", "positions_angstrom": [[6.687, 0.346, 14.946], [10.06, 7.42, 6.369], [2.42, 7.739, 7.507], [3.632, 8.338, 9.93], [0.909, 4.665, 17.563], [0.556, 3.654, 9.361], [6.156, 5.993, 9.884], [6.4, 3.985, 6.915], [6.046, 0.326, 10.92], [5.692, 6.822, 15.142], [9.125, 2.233, 11.763], [7.18, 6.887, 6.062], [9.618, 8.591, 7.421], [5.555, 0.544, 16.161], [2.889, 2.609, 8.431], [0.682, 8.934, 9.585], [10.31, 4.744, 10.315], [7.385, 4.902, 9.6], [6.654, 5.325, 5.972], [10.204, 1.207, 12.386], [2.307, 5.9, 5.711], [6.117, 7.909, 5.332], [5.376, 4.885, 10.863], [0.992, 3.598, 6.905], [4.136, 4.215, 10.073], [8.722, 7.001, 5.503], [9.872, 3.725, 11.54], [6.251, 1.048, 8.479], [8.091, 9.01, 7.785], [5.32, 2.981, 17.715], [3.432, 8.661, 8.357], [6.344, 6.35, 16.594], [4.98, 8.264, 15.244], [0.709, 1.144, 8.353], [6.714, 3.897, 10.749], [4.889, 4.062, 7.485], [8.449, 2.833, 14.507], [2.571, 5.163, 8.186], [4.986, 8.916, 5.957], [0.719, 6.072, 18.459], [1.452, 10.38, 9.253], [9.659, 8.004, 11.581], [0.806, 8.001, 5.465], [0.138, 6.085, 7.13], [6.625, 2.439, 6.334], [10.151, 9.452, 14.424], [8.325, 1.57, 10.451], [0.076, 0.879, 16.255], [2.214, 0.084, 10.73], [8.89, 5.375, 9.835], [2.998, 9.184, 11.195], [2.778, 10.134, 8.35], [0.536, 7.794, 10.849], [1.266, 2.675, 8.24], [3.678, 4.028, 8.551], [6.469, 0.862, 6.854], [4.794, 5.3, 12.292], [5.764, 9.969, 12.265], [7.55, 9.512, 15.115], [7.447, 4.266, 8.114], [7.717, 10.283, 6.798], [4.834, 8.659, 7.563], [3.55, 8.438, 5.27], [7.172, 0.563, 9.786], [1.484, 5.181, 6.96], [7.299, 7.582, 7.548], [0.686, 6.128, 10.55], [7.89, 9.666, 9.27], [6.817, 8.812, 12.428], [5.354, 0.035, 5.929], [4.172, 9.532, 12.242], [2.321, 7.546, 5.892], [5.075, 4.256, 19.87], [7.882, 0.87, 20.083], [3.651, 4.398, 23.679], [6.096, 7.893, 23.726], [7.953, 9.842, 17.946], [6.416, 6.141, 21.914], [7.532, 0.893, 22.194], [2.818, 0.343, 15.432], [3.695, 6.138, 21.718], [7.932, 2.877, 18.175], [2.519, 7.721, 16.692], [8.949, 9.64, 21.717], [7.533, 4.392, 22.2], [8.903, 7.893, 23.675], [3.65, 0.894, 23.669], [2.284, 7.89, 22.196], [6.091, 0.888, 23.719], [9.321, 2.802, 19.638], [2.648, 9.91, 18.034], [2.486, 4.817, 17.085], [1.182, 0.988, 17.914], [7.817, 7.958, 19.884], [8.897, 0.895, 23.671], [8.686, 7.772, 16.654], [9.23, 9.708, 19.604], [10.197, 6.141, 23.303], [2.602, 4.339, 20.005], [2.284, 4.392, 22.2], [4.949, 9.639, 23.298], [6.414, 2.643, 21.912], [1.169, 9.642, 21.916], [6.59, 4.491, 18.505], [0.156, 9.386, 17.882], [6.095, 4.388, 23.73], [3.523, 3.041, 14.211], [8.943, 2.646, 21.718], [4.946, 6.139, 23.306], [2.281, 0.893, 22.198], [3.694, 2.649, 21.72], [9.455, 6.129, 19.713], [7.536, 7.89, 22.2], [3.868, 9.851, 19.62], [1.165, 6.14, 21.909], [7.802, 4.056, 15.32], [8.223, 5.805, 18.078], [10.428, 7.974, 19.902], [3.832, 2.644, 19.483], [8.901, 4.398, 23.676], [3.697, 9.638, 21.714], [1.164, 2.641, 21.909], [10.345, 0.976, 19.432], [2.808, 7.816, 19.794], [0.454, 3.175, 18.079], [7.732, 4.422, 20.15], [3.811, 9.397, 16.371], [7.863, 1.477, 15.29], [10.196, 9.64, 23.305], [3.824, 5.902, 19.711], [0.846, 7.889, 23.726], [0.84, 0.893, 23.727], [4.946, 2.641, 23.305], [2.853, 2.119, 17.754], [0.844, 4.389, 23.726], [10.265, 4.432, 20.184], [3.653, 7.892, 23.668], [6.929, 7.837, 18.053], [10.195, 2.642, 23.303], [8.415, 5.911, 15.811], [2.559, 0.917, 20.084], [9.332, 9.655, 16.204], [6.42, 9.64, 21.906], [8.943, 6.143, 21.717], [9.546, 6.15, 14.138], [3.699, 4.668, 13.56], [4.036, 2.191, 15.986], [8.034, 2.598, 12.961], [2.706, 6.13, 15.79], [10.45, 5.075, 16.281], [6.688, 1.142, 18.207], [0.251, 4.788, 14.406], [0.732, 0.788, 14.156], [7.054, 6.692, 14.299], [1.982, 5.424, 14.193], [1.296, 7.948, 18.471], [4.402, 5.798, 14.978], [5.876, 0.497, 13.574], [10.124, 3.008, 14.485], [5.071, 0.961, 19.58], [5.182, 9.087, 18.105], [8.569, 8.118, 13.284], [5.588, 6.482, 18.942], [1.845, 8.196, 11.8]]}, "structure_after_r2SCAN": {"cell_angstrom": [10.5, 10.5, 29.0], "elements": "Si Si O O Si O O Si O Si Si Si O O O O Si Si O O O O Si O O O O O Si O Si O O O O O Si O Si O Si O O O O O O O O O Si O Si Si Si Si O Si O O O O O Si Si O O O O O O Si O O O O O O Hf O O O O O Hf O O Hf O Hf O O Hf O O O Hf Hf O Hf Hf O O Hf O O O O Hf Hf O Hf Hf Hf O O O O Hf O O O O O O O Hf O Hf Hf O O Hf O O O O Hf Hf Hf O Hf O O O Ga Yb O Ga O Yb Ga Yb O O Ga O O O O O Yb O O", "tags": "10011110111001011101001010100101101010011100011111101000111000010011101011221221211222222111112112122221121222212121111222111111212221212121112211111111111111111111", "positions_angstrom": [[6.612, 0.29, 14.86], [10.06, 7.42, 6.369], [2.42, 7.739, 7.507], [3.625, 8.344, 9.931], [0.767, 4.614, 17.398], [0.555, 3.642, 9.373], [6.154, 6.0, 9.878], [6.4, 3.985, 6.915], [6.013, 0.34, 10.878], [5.571, 6.734, 14.985], [9.103, 2.223, 11.718], [7.18, 6.887, 6.062], [9.618, 8.591, 7.421], [5.461, 0.473, 16.051], [2.889, 2.609, 8.431], [0.679, 8.925, 9.551], [10.307, 4.743, 10.31], [7.384, 4.909, 9.592], [6.654, 5.325, 5.972], [10.198, 1.188, 12.286], [2.307, 5.9, 5.711], [6.117, 7.909, 5.332], [5.38, 4.884, 10.851], [0.992, 3.598, 6.905], [4.136, 4.217, 10.069], [8.722, 7.001, 5.503], [9.856, 3.732, 11.551], [6.251, 1.048, 8.479], [8.091, 9.01, 7.785], [5.178, 2.925, 17.54], [3.432, 8.661, 8.357], [6.256, 6.291, 16.432], [4.85, 8.174, 15.109], [0.709, 1.144, 8.353], [6.721, 3.903, 10.748], [4.889, 4.062, 7.485], [8.397, 2.759, 14.468], [2.571, 5.163, 8.186], [4.986, 8.916, 5.957], [0.542, 6.017, 18.291], [1.437, 10.378, 9.232], [9.617, 7.986, 11.505], [0.806, 8.001, 5.465], [0.138, 6.085, 7.13], [6.625, 2.439, 6.334], [10.069, 9.394, 14.306], [8.307, 1.587, 10.404], [0.019, 0.8, 16.115], [2.175, 0.086, 10.718], [8.892, 5.371, 9.825], [2.954, 9.185, 11.178], [2.778, 10.134, 8.35], [0.513, 7.785, 10.805], [1.266, 2.675, 8.24], [3.678, 4.028, 8.551], [6.469, 0.862, 6.854], [4.781, 5.274, 12.283], [5.698, 9.979, 12.203], [7.453, 9.437, 14.992], [7.447, 4.266, 8.114], [7.717, 10.283, 6.798], [4.834, 8.659, 7.563], [3.55, 8.438, 5.27], [7.163, 0.562, 9.77], [1.484, 5.181, 6.96], [7.299, 7.582, 7.548], [0.692, 6.118, 10.537], [7.885, 9.664, 9.268], [6.73, 8.804, 12.359], [5.354, 0.035, 5.929], [4.112, 9.55, 12.231], [2.321, 7.546, 5.892], [4.922, 4.226, 19.655], [7.726, 0.811, 19.904], [3.511, 4.359, 23.471], [5.956, 7.853, 23.519], [7.833, 9.794, 17.773], [6.276, 6.101, 21.707], [7.393, 0.853, 21.987], [2.765, 0.268, 15.24], [3.555, 6.098, 21.51], [7.771, 2.829, 18.018], [2.38, 7.68, 16.561], [8.81, 9.601, 21.51], [7.394, 4.352, 21.993], [8.764, 7.854, 23.468], [3.51, 0.854, 23.462], [2.145, 7.85, 21.988], [5.952, 0.849, 23.512], [9.177, 2.77, 19.45], [2.549, 9.909, 17.839], [2.36, 4.788, 16.975], [1.059, 0.947, 17.8], [7.666, 7.907, 19.702], [8.758, 0.855, 23.463], [8.605, 7.723, 16.503], [9.092, 9.668, 19.427], [10.058, 6.101, 23.096], [2.464, 4.296, 19.826], [2.145, 4.352, 21.993], [4.81, 9.599, 23.09], [6.275, 2.603, 21.704], [1.03, 9.602, 21.709], [6.45, 4.442, 18.31], [0.044, 9.366, 17.759], [5.955, 4.348, 23.522], [3.302, 2.992, 14.068], [8.804, 2.606, 21.51], [4.807, 6.1, 23.098], [2.142, 0.853, 21.991], [3.554, 2.609, 21.512], [9.3, 6.089, 19.528], [7.396, 7.851, 21.992], [3.735, 9.821, 19.428], [1.026, 6.101, 21.701], [7.729, 3.991, 15.256], [8.078, 5.763, 17.907], [10.266, 7.926, 19.734], [3.691, 2.608, 19.277], [8.762, 4.359, 23.468], [3.558, 9.599, 21.506], [1.025, 2.602, 21.701], [10.18, 0.94, 19.275], [2.66, 7.78, 19.621], [0.294, 3.125, 17.907], [7.582, 4.392, 19.957], [3.698, 9.321, 16.219], [7.813, 1.39, 15.249], [10.057, 9.6, 23.098], [3.678, 5.852, 19.502], [0.706, 7.849, 23.518], [0.701, 0.853, 23.52], [4.807, 2.602, 23.097], [2.704, 2.091, 17.566], [0.705, 4.349, 23.518], [10.107, 4.393, 19.998], [3.514, 7.852, 23.461], [6.804, 7.784, 17.875], [10.056, 2.602, 23.095], [8.316, 5.867, 15.657], [2.396, 0.882, 19.881], [9.234, 9.612, 16.061], [6.281, 9.6, 21.699], [8.804, 6.103, 21.51], [9.419, 6.11, 13.977], [3.569, 4.626, 13.434], [3.915, 2.121, 15.81], [7.997, 2.526, 12.917], [2.565, 6.078, 15.655], [10.344, 5.047, 16.101], [6.542, 1.088, 18.05], [0.126, 4.741, 14.204], [0.696, 0.713, 14.038], [6.938, 6.626, 14.147], [1.862, 5.406, 14.028], [1.14, 7.87, 18.297], [4.281, 5.7, 14.896], [5.828, 0.526, 13.492], [10.062, 2.935, 14.43], [4.904, 0.929, 19.392], [5.054, 9.036, 17.954], [8.473, 8.07, 13.17], [5.434, 6.446, 18.743], [1.804, 8.195, 11.78]]}, "run_times": ["melt and quench of 2 cells with the learned potential PET-MAD, 64 runs (164 atoms): 2,583 to 5,877 s each on 4 vCPUs (AMD EPYC, Intel Xeon).", "r²SCAN relaxation in VASP, 128 runs (164 atoms): 961 to 6,635 s each on 16 vCPUs (AMD EPYC, Intel Xeon).", "HSE06 single point in VASP, 4 runs (164 atoms): 1,147 to 1,885 s each on 16 vCPUs (AMD EPYC, Intel Xeon)."]}